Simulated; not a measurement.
{"defect": "a dangling bond on N, backed by three Ga", "passivant": "H", "place": "1.2 Å into the GaN from interface 2, the N face, (000-1), of GaN under Al₂SiO₅", "stack": "Al₂SiO₅ on GaN(0001)", "series": ["one dangling bond's passivants (at H166, a dangling bond on N, backed by three Ga) in a stack of Al₂SiO₅ on GaN(0001), by the passivant", "H on the dangling bonds in a stack of Al₂SiO₅ on GaN(0001)"], "model": "The clean cell has 275 atoms and is 11.5 × 11.5 Å in the plane. It repeats 13 Å of GaN and 11 Å of amorphous Al₂SiO₅, with no vacuum. The cell is a periodic stack of 13 Å of GaN(0001), at its own r²SCAN lattice in the plane, and 11 Å of amorphous Al₂SiO₅, of about 2.8 g/cm³. The channel's two faces have 14 Ga–O, 7 N–Al, 5 N–Si, 3 N–H and 1 Ga–H bonds. The film has just enough oxygen to close every shell. The learned potentials NEP89 and PET-MAD melted the film and cooled it over about 110 ps, with restraints that kept the faces' chosen bonds, the layers and a small dipole, and kept it from crystallising. It was chosen from several such quenches for a clean gap and a weak field in the channel, in r²SCAN. r²SCAN made and undid 12 defects in it, to let it settle, and relaxed its atoms and its period. A real interface has many local structures, and this is only one model.", "method": "Plane-wave PAW DFT in our DFT code, with waves that fade out about a cutoff of 510 eV and end at 561, the one k-point (¼, ¼, ¼) and 0.01 eV of Gaussian smearing. The meta-GGA r²SCAN and the screened hybrid HSE06 each relaxed all the atoms, at a fixed lattice. The learned potential PET-MAD, which knows no charge, relaxed 12 starts of the bare defect and 13 with the passivant, and proposed their forms. Rough neutral single points, and then the relaxed states' orbitals, suggested which charges could be stable with the Fermi level between about -0.9 and 4.8 eV on HSE06's scale below. No charge past ±4 was tried, nor past ±2 in a cell that differs from the clean one only by an O atom or an added H. r²SCAN relaxed the likeliest forms, and any that were built by rule, with the charge +1, 0 or −1 when bare and 0 with the passivant. In each charge that the passivated one held, it also relaxed any new form among the lowest two that another learned potential found from those forms and 32 or more distortions. HSE06 relaxed the lowest of them, and further starts. Each charge's lowest state was then solved again with a free spin and a search for lower electronic states. A charge counts only if it stays at the defect, and its periodic images are removed by this study's own solution of Komsa and Pasquarello's model for layered dielectrics. The single points are only of the charges that HSE06 holds. So small a cell can't show a shallow level. A layer's band edges are calculated apart, in the same functional on a k-mesh, and lined up by the potential at its inner atoms. They are the bulk material's, and lack a thin layer's confinement, though a monolayer's are those of the lone sheet. A crystal's have r²SCAN's shift from spin–orbit coupling, which nothing else has, and a glass's lie in the tails of its bands. No energy has vibrations or temperature.", "known_errors": "Against 10 measured activation energies of H₂'s reaction with dangling bonds and of the H's loss, with zero-point terms, HSE06 was 0.35 eV off on average (16% of their size). That missed our marks, but beat predicting no change between like cases. The others' mean misses were: HISS 0.36 eV (17%), r²SCAN 0.39 eV (18%). At the Si and Ge of a channel, its barriers counted from H₂ in the gas were on average 0.33 eV too low (21%), and its energies to free an H atom 0.48 eV too high (18%). Some of the measured barriers count from H₂ dissolved in the oxide, which could move that first error by 0.1 eV (6%) either way. Those are all in Si, SiGe, SiC or SiO₂, and no other material's, passivant's or step's energy was checked. r²SCAN's anharmonic X–H stretches were on average 2.6% from 12 measured ones, some of them on free surfaces. That failed our check, as it did no better between like cases than predicting no change. Against 10 measured levels of dangling bonds at Si and SiC under SiO₂, HSE06 was 0.58 eV off on average (28% of the gap). That failed our check, as it did no better between like cases than predicting no change. On Si its +1/0 levels were on average 0.31 eV too low (28%), and its 0/−1 levels 0.13 eV too high (12%). On SiC those of a C adatom over a second-layer C, which may not be the measured centre, were 2.01 eV too high (62%). On the hollow site, which was tried afterwards, its +1/0 level was 0.43 eV too low (13%), and its 0/−1 level 0.92 eV too high (28%). Against 46 measured levels of main-group defects in bulk crystals, placed in the middle of such stacks' channels, HSE06 gave a value for 43, and was 0.13 eV off on average (7% of the gap). That missed our marks, but beat predicting no change between like cases. Against 24 measured levels of transition metals placed likewise, HSE06 was 0.18 eV off on average (13% of the gap). That passed our check. Against 9 measured levels in insulators, which are less surely assigned, HSE06 gave a value for 7, and was 0.54 eV off on average (8% of the insulator's calculated gap), mostly too low. That missed our marks, but beat predicting no change between like cases. Against 36 measured valence offsets at insulators, HSE06 was 0.73 eV off on average (36% of their size), mostly too low. That missed our marks, but beat predicting no change between like cases. HSE06's isotropic hyperfine couplings were a median of 22% from 9 measured ones. That missed our marks, but beat predicting no change between like cases. A 4×4 k-mesh moved r²SCAN's formation energies of seven defects by up to 0.03 eV (about 1%) in a stack on Si that is 12 Å wide, and a Si vacancy's by 0.18 eV (about 5%) in one of 11 Å. The search for forms had one round unless the method says two, and it can miss a lower one, above all in a glass. After one round, a harder search put some charge over 0.1 eV lower in r²SCAN in 18 of 70 random defects, by 0.55 eV on average (19% of those formation energies) and up to 1.3. After two, a third round did so in 8 of 50 others, by 0.47 eV on average (23% of those formation energies) and up to 1.0. A state with fewer than two unpaired electrons had our DFT code's light search for lower electronic states, and its standard one lowered none of 180 such states. In 139 defects, VASP's r²SCAN levels on the same structures differed by 0.02 eV on average (0.8% of the first layer's HSE06 gap). In 73 cases drawn at random, a wider search from another seed found a passivated form over 0.1 eV lower in r²SCAN for 21, by up to 3.44 eV (74% of its binding energy). In 69 cases, VASP's r²SCAN binding energy on the same structures differed by 0.03 eV on average (0.5%).", "notes": ["The passivated site is the clean stack's own, which was built round this H.", "In each charge the search preferred forms in which the passivant stays as a cap on that atom. One with other bonds can be lower.", "The lone interstitial: In HSE06's charge +1 it brings the new bonds Ga55–H276 and N70–H276. In HSE06's charge −1 it brings the new bonds Ga46–H276, Ga55–H276 and Ga60–H276.", "With the passivant: No other charge was run, as no form had an orbital at the defect that could take one in that range. This cell can't show a shallow level."], "conventions": "Edges, levels and orbitals count from each functional's own valence edge of GaN, where that layer comes nearest to the bare defect, though a lone interstitial inside that layer counts from the edge at its own place. A built-in field makes that edge vary with depth, which moves any energy that changes the charge. A binding energy is what it takes to remove the passivant, and a reaction energy is negative where passivation gives energy off. An energy at an edge or at mid-gap has the Fermi level there in GaN, and each defect in its lowest held charge. Atoms keep their numbers in the clean stack, added ones follow those, and z runs across the layers. Each near atom is at its periodic image nearest the defect, so a bond may cross the cell's edge. An IAO charge is an atom's charge in our DFT code's intrinsic atomic orbitals.", "band_edges_eV": {"HSE06": {"GaN": {"valence": 0.0, "conduction": 3.21}, "amorphous Al₂SiO₅": {"valence": -0.95, "conduction": 4.77}}, "HISS": {"GaN": {"valence": 0.0, "conduction": 4.06}, "amorphous Al₂SiO₅": {"valence": -1.19, "conduction": 5.57}}, "TASK": {"GaN": {"valence": 0.0, "conduction": 3.11}, "amorphous Al₂SiO₅": {"valence": -0.77, "conduction": 5.75}}, "r²SCAN": {"GaN": {"valence": 0.0, "conduction": 2.36}, "amorphous Al₂SiO₅": {"valence": -0.7, "conduction": 3.91}}, "G₀W₀ from HSE06, in the bulk crystal, on HSE06's scale, with no like correction to the defect's levels": {"known_error": "G₀W₀'s edges aren't shown to be better than the hybrids'. It has no vertex terms or vibrations, its gap of Si is 1.41 eV, or 26% over the 1.12 measured at room temperature, and a start from r²SCAN made seven crystals' gaps 6 to 15% narrower.", "GaN": {"valence": -0.8, "conduction": 3.11}}}, "binding_energy_eV": {"against a free H atom": {"with both in charge 0": {"HSE06": 4.86, "HISS": 4.87, "r²SCAN": 4.8}, "at the valence edge": {"HSE06": 4.86, "HISS": 4.87, "r²SCAN": 4.8}, "at mid-gap": {"HSE06": 4.63, "HISS": 4.66, "r²SCAN": 4.46}, "at the conduction edge": {"HSE06": 3.03, "HISS": 2.63, "r²SCAN": 3.28}}, "against interstitial H, as found at one place 5.1 Å into the GaN": {"at the valence edge, where HSE06 gives that the charge +1": {"HSE06": 1.96, "r²SCAN": 2.41}, "at mid-gap, where HSE06 gives that the charge +1": {"HSE06": 3.33, "r²SCAN": 3.25}, "at the conduction edge, where HSE06 gives that the charge −1": {"HSE06": 2.45, "r²SCAN": 2.86}}}, "reaction_energy_at_mid-gap_eV": {"exchanging atoms with H₂ molecules": {"HSE06": -2.37, "HISS": -2.4, "r²SCAN": -2.13}}, "effect on the gap of GaN": {"bare, it has a deep level in the gap; with the passivant, it is neutral across the gap": ["HSE06", "HISS", "r²SCAN"]}, "lowest_held_charges_as_the_Fermi_level_rises_through_that_gap": {"bare": {"HSE06": ["0", "−1"], "HISS": ["0", "−1"], "TASK": ["0", "−1"], "r²SCAN": ["0", "−1"]}, "passivated": {"HSE06": ["0"], "HISS": ["0"], "r²SCAN": ["0"]}}, "charge_transition_levels_eV": {"bare": {"0/−1": {"HSE06": 1.37, "HISS": 1.81, "TASK": 0.84, "r²SCAN": 0.84}}, "passivated": "No deep level was found."}, "agreement_of_the_functionals": {"spread_of_the_binding_energy_at_mid-gap": "0.20 eV, or 4% of HSE06's binding energy", "all_give_the_reaction_with_the_elements_one_sign": true, "all_give_one_effect_on_the_gap": true}, "bare_at_mid-gap_in_HSE06": [{"charge": "−1", "net_spin_moment_mu_B": 0, "atoms": [{"atom": "N2", "bonds_angstrom": {"Ga20": 1.851, "Ga23": 1.861, "Ga17": 1.862}, "bond_angles_degrees": [112.5, 113.0, 114.4], "iao_charge": -0.92, "iao_charge_in_the_clean_stack": -0.82}], "largest_move_of_a_host_atom_angstrom": {"within 5 Å": 0.26, "beyond": 0.12}, "localised_orbitals": [{"eV": 0.85, "spin": "both", "filling": 1.0, "share_on_the_near_atoms": 0.91, "largest_shares": {"N2": 0.63}}], "included_correction_for_periodic_images_eV": 0.12}], "passivated_in_HSE06": [{"charge": "0", "net_spin_moment_mu_B": 0, "atoms": [{"atom": "N2", "bonds_angstrom": {"H166": 1.019, "Ga20": 1.941, "Ga23": 1.95, "Ga17": 1.961}, "bond_angles_degrees": [106.2, 106.5, 107.4, 111.3, 111.5, 113.4], "iao_charge": -0.82, "iao_charge_in_the_clean_stack": -0.82}, {"atom": "H166", "bonds_angstrom": {"N2": 1.019}, "iao_charge": 0.31, "iao_charge_in_the_clean_stack": 0.31}], "distances_across_the_defect_angstrom": {"N2–H166": 1.02}, "largest_move_of_a_host_atom_angstrom": {"within 5 Å": 0.0, "beyond": 0.01}, "included_correction_for_periodic_images_eV": 0.0, "near_atoms_angstrom": {"N2": [0.03, 0.0, 0.51], "H166": [-0.03, 0.0, -0.51], "Ga20": [1.82, 0.57, 0.97], "Ga23": [-0.3, -1.84, 1.07], "Ga17": [-1.32, 1.27, 1.17], "O257": [0.54, 2.26, -1.66], "O259": [-2.32, -0.74, -1.77], "N5": [-2.12, -2.26, 0.52], "N6": [3.11, -0.71, 0.17], "N3": [-0.86, 3.04, 0.57], "O186": [1.73, -1.81, -2.01], "N1": [-3.09, 0.74, 0.54], "Al229": [-1.01, 2.85, -1.28], "Si221": [-2.1, -2.24, -1.25], "O204": [-0.7, -2.79, -1.7], "N35": [1.84, 0.52, 2.95], "N38": [-0.36, -1.78, 3.03], "N32": [-1.27, 1.27, 3.09], "Ga47": [0.09, 0.0, 3.67]}}], "hydrogen's_vibrations_in_r²SCAN": {"charge": "0", "stretches_with_only_that_bond's_atoms_moving_per_cm": [{"bond": "N2–H166", "length_angstrom": 1.022, "with_H": {"harmonic": 3423, "anharmonic_fundamental": 3276}, "with_D": {"harmonic": 2501, "anharmonic_fundamental": 2422}}], "harmonic_modes_of_its_H_with_all_other_atoms_held_per_cm": [919, 978, 3317], "their_zero_point_energy_eV": {"H": 0.323, "D": 0.229}}, "run_times": ["r²SCAN relaxation in our DFT code, 28 runs (274 to 276 atoms): 66 to 699 s each on 16 vCPUs (AMD EPYC, AMD EPYC 9755, AMD EPYC 9R45, Intel Xeon, Intel Xeon 6975P-C, Intel Xeon Platinum 8259CL, Intel Xeon Platinum 8488C).", "search of the defect's forms with the learned potential PET-MAD, 4 runs (274 to 276 atoms): 166 to 590 s each on 16 vCPUs (AMD EPYC).", "r²SCAN single point with a search for lower states in our DFT code, 8 runs (274 to 276 atoms): 134 to 698 s each on 16 vCPUs (AMD EPYC, AMD EPYC 9755, Intel Xeon).", "r²SCAN rough single points on the proposed forms in our DFT code, 10 runs (274 to 276 atoms): 28 to 240 s each on 16 vCPUs (AMD EPYC, Intel Xeon).", "HSE06 relaxation in our DFT code, 4 runs (275 to 276 atoms): 321 to 426 s each on 16 vCPUs (AMD EPYC).", "HSE06 single point with a search for lower states in our DFT code, 4 runs (274 to 275 atoms): 41 to 66 s each on one H200.", "HSE06 relaxation in our DFT code (274 atoms): 24 s on one H100.", "HSE06 relaxation in our DFT code, 3 runs (274 to 275 atoms): 18 to 32 s each on one H200.", "HISS single point with a search for lower states in our DFT code, 3 runs (274 to 275 atoms): 54 to 65 s each on one H200.", "HISS single point with a search for lower states in our DFT code (275 atoms): 75 s on one H100.", "TASK single point with a search for lower states in our DFT code, 3 runs (274 to 275 atoms): 131 to 227 s each on 16 vCPUs (AMD EPYC).", "relaxations with a learned potential, and not DFT, 7 runs (275 to 276 atoms): 9 to 17 s each on one shared H100.", "HSE06 single point with a search for lower states in our DFT code (275 atoms): 46 s on one H100.", "r²SCAN displacements of hydrogen in our DFT code (275 atoms): 489 s on 16 vCPUs (AMD EPYC).", "HSE06 relaxation in our DFT code (276 atoms): 739 s on 32 vCPUs (Intel Xeon).", "HSE06 single point with a search for lower states in our DFT code, 3 runs (276 atoms): 1,349 to 2,276 s each on 32 vCPUs (Intel Xeon)."]}